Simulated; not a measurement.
{"material": "amorphous Ti₀.₉Sn₀.₁O₂ on 3C-SiC", "family": "amorphous insulators on silicon, germanium and other cubic channels", "design": {"channel": "3C-SiC", "host": "Ti", "guest": "Sn", "share": 0.1, "nitrogen": 0}, "what": "band alignment of amorphous Ti₀.₉Sn₀.₁O₂ and 3C-SiC(001), as the mean of 10 stacks", "method": "A stack is periodic, with two abrupt interfaces on 3C-SiC(001), and has no native oxide, interlayer or hydrogen. No fixed charge is added. Both of the channel's faces end in Si. The insulator has just enough extra anions to take the electrons of the faces' cut bonds. The insulator was melted and quenched between the faces by the learned potential PET-MAD, with every mass set to 25 u, under restraints that keep the channel whole, its back bonds free of anions, the anions apart and the film unpolarised. Then r²SCAN relaxed it for up to about eight steps at one k-point, with the channel's inner planes held, and lined up the two sides by the potentials at their atoms. The insulator's edges are medians over 6 cells of the glass alone, which PET-MAD quenched and r²SCAN relaxed. They are from PBE0 with 1/ε∞ of exact exchange, in one snapshot of PET-MAD's zero-point and 300 K vibrations. The channel's edges are HSE06's at r²SCAN's lattice, with the valence edge raised as spin–orbit coupling raises r²SCAN's. The code is our DFT code, but for the channel's lattice and spin–orbit shift and the glass's ε∞, which are VASP's. VASP is version 6.6.1, in our patched build r9 for the channel, and our patched build r10 for the permittivity. Stacks and cells of the glass are tested by their structures, with limits of our own, and those that fail are left out of the means. A stack fails if no chain of bonds leads through its insulator, if it holds a molecule of N₂, or if it partly crystallised. A cell of the glass fails for either of the last two reasons, and also counts as partly crystallised if neighbouring cations' bond-order vectors q₆ overlap by over 0.5 on average. One with a bond between two anions is also run in r²SCAN on 2×2×2 k-points, and fails unless it has a gap of at least 0.5 eV there. Any that fail several tests are counted under only one. The method's own check against measurements was made without these tests. In 1 of the 6 cells of the glass that count, the relaxation stopped with a force of over 0.1 eV/Å left. The largest is 0.13 eV/Å. In 2 of the 6 cells of the glass that count, the conduction edge passes over a different number of empty levels in the snapshot than at rest, so its shift with the vibrations is partly a change of level. PET-MAD gives forces in two ways, as the gradient of its energy and by a quicker direct prediction, which needn't agree with it. The glass alone was quenched with the gradient. The stacks, and the glasses in the method's own check against measurements, were quenched with the direct forces. On average, the middles of the stacks' films are 98% as dense as the glass. In 3 of the 10 stacks that count, a cation is bonded to only a few of the film's anions, all on one side, and so may be reduced. The optical permittivity is from r²SCAN in VASP.", "check_against_measurements": {"summary": "This method failed its check, against internal photoemission from one group on 12 channels and photoemission from seven groups on silicon. Between channels, a change in the insulator's conduction edge over the channel's valence edge was 0.68 eV off (root mean square), where 0.5 was allowed and predicting no change gives 0.70. A change of insulator was 0.69 eV off for electrons, against 0.64, and 0.87 for holes, against 0.92. Without silica, both were about twice as far off as predicting no change. Against internal photoemission, the conduction edges of insulators other than silica lay 0.5 eV too low on silicon, on average, and 0.5 eV too high on germanium. Barriers for holes were 0.7 eV too high on average, and Al₂O₃'s and HfO₂'s on silicon 0.9 to 2.3 eV too high. Nine of the alloy channels weren't compared, SiGe among them. The channel's gap, which the barrier for electrons subtracts, is unchecked, as are the density, the permittivity and the bonds.", "properties": {}}, "caveats": ["The potential feels no long-range field, and it sets where the ions near the interface end up, and so the interface's dipole. Melting eight pairs again in r²SCAN moved their mean barriers by up to 0.7 eV, and the standard errors leave that out.", "A stack has a gap if r²SCAN gives it over 0.3 eV at its one k-point. The others are averaged in, and the mean is unsound if they are the majority.", "By our own rule, a cell is partly crystallised if its cations' strongest Bragg peak is over half a perfect crystal's. Glassy ones have 0.15 to 0.4 of it, and some lie between.", "The hybrid's gaps of these glasses can miss those of real films by about 2 eV either way. Silica's is 9.9 eV against a measured 8.9 (Afanas'ev and Stesmans, 2000)."], "percent_of_stacks_with_a_gap": 60.0, "channel_gap_ev": 2.221, "values": {"electron_barrier_ev": null, "hole_barrier_ev": null, "insulator_gap_ev": 4.598, "density_g_cm3": 3.567, "optical_permittivity": 4.517}, "standard_errors_of_sampling": {"electron_barrier_ev": null, "hole_barrier_ev": null, "insulator_gap_ev": 0.088, "density_g_cm3": 0.039, "optical_permittivity": 0.062}, "standard_deviation_between_stacks_ev": null, "with_the_glass_edges_from": {"r2scan": {"electron_barrier_ev": null, "hole_barrier_ev": null}, "hse06": {"electron_barrier_ev": null, "hole_barrier_ev": null}, "dielectric_dependent_pbe0_at_rest": {"electron_barrier_ev": null, "hole_barrier_ev": null}}, "tests_of_the_structures": {"stacks": {"calculated": 10, "passed": 10}, "cells_of_the_glass": {"calculated": 6, "passed": 6}}, "definitions": "The barrier for holes is the channel's valence edge less the insulator's, and that for electrons is the insulator's conduction edge less the channel's. By our own rule, the glass's valence edge passes over one filled level for every 20 anions, which in oxides usually puts it 0.2 to 0.7 eV under the highest, and with nitrogen can put it further. Its conduction edge passes over up to as many empty levels that are spread over fewer than ten atoms.", "notes_on_the_results": {"why_null": "Values of electron_barrier_ev, hole_barrier_ev and standard_deviation_between_stacks_ev that aren't known to be sound are left out."}, "run_times": ["r²SCAN and HSE06 on the channel's crystal in our DFT code (8 atoms): 9 s on 16 vCPUs (AMD EPYC).", "melt and quench of the insulator on the channel with PET-MAD, 10 runs (234 atoms): 547 to 1,617 s each on 16 vCPUs (AMD EPYC, Intel Xeon).", "r²SCAN relaxation of the stack in our DFT code, 10 runs (234 atoms): 91 to 349 s each on 16 vCPUs (AMD EPYC, Intel Xeon).", "melt, quench and vibrations of the glass with PET-MAD, on its energy's gradient, 6 runs (105 atoms): 10,091 to 10,560 s each on 4 vCPUs (AMD EPYC).", "r²SCAN relaxation of the glass in our DFT code, 6 runs (105 atoms): 224 to 748 s each on 16 vCPUs (AMD EPYC, Intel Xeon).", "levels of the glass in our DFT code, once with HSE06 and twice with dielectric-dependent PBE0, 6 runs (105 atoms): 356 to 1,175 s each on 16 vCPUs (AMD EPYC, Intel Xeon)."]}